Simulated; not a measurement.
{"formula": "La3CoSiS7", "space_group": "P6_3", "property": "Bader charges", "method": {"name": "r²SCAN, with Bader's analysis of the density", "program": "our DFT code", "known_error": "In our tests on over 100 crystals, our DFT code's and VASP's mean charges of an element differed by 0.01 e in the median, and by about 0.3 e at most, in perchlorates, where our DFT code's match a calculation with all the electrons."}, "notes": ["Sites are numbered by element in the order of the structure's list, and are given only where an element's atoms differ by 0.05 e or more.", "A Bader charge is not an oxidation state: in a salt it's usually smaller, and in an alloy it also counts how the atoms share the space.", "Our own script averages the atoms' charges, and gives any maximum of the density on a bond between two like atoms of a non-metal or metalloid to those atoms.", "The remaining notes are on the crystal's structure and ground state.", "r²SCAN can choose the wrong magnetic order, or give one to a crystal that really has none."], "caution": "The crystal's structure or ground state is in some doubt; see the notes after the results.", "values": {"mean_charges_e": {"La": 1.93, "Co": 0.64, "Si": 2.72, "S": -1.31}, "charges_of_unlike_sites_e": {"S1": -1.39, "S2": -1.24, "S3": -1.35}, "mean_basin_volumes_Å3": {"La": 20.6, "Co": 11.8, "Si": 5.4, "S": 26.8}}, "structure": {"cell": {"a": 10.337, "c": 5.759}, "sites": [["La", "6c", 0.1236, 0.3555, 0], ["Co", "2a", 0, 0, 0.2572], ["Si", "2b", "1/3", "2/3", 0.584], ["S", "2b", "1/3", "2/3", 0.2205], ["S", "6c", 0.0816, 0.2361, 0.4836], ["S", "6c", 0.1152, 0.5898, 0.7216]], "relaxed_in": "r²SCAN", "starting_structure": "a calculated one from the Materials Project"}, "ground_state": {"method": "r²SCAN", "program": "our DFT code", "energy_above_hull_meV_per_atom": 9, "magnetic_order": "antiferromagnetic"}, "notes_on_the_results": {"notes": ["The remaining notes are on the crystal's structure and ground state.", "Without a U, the gap in r²SCAN of a compound with moments on an open d shell can be several times too narrow."]}, "run_times": {"this_property": ["Our DFT code, r²SCAN single point with Bader charges (24 atoms, 112 k-points, spin-polarised): 81 s on 16 vCPUs (AMD EPYC)."]}}